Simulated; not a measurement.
{"formula": "Cs2BaCu2F7", "space_group": "I4/mmm", "property": "magnetic ground state among collinear orders", "method": {"name": "r²SCAN", "program": "dft", "known_error": "On insulators without a U in our tests, it told rightly whether a magnet has a net moment or is an antiferromagnet in 124 of 135, missed measured ordered moments by 0.4 μB on average, and gave an order to 9 of 22 that really have none. Its competing phases and elements may have used any of our builds. Put on one zero, their energies agreed within 0.13 meV per atom in nine of ten, but about one magnetic run in fifty ended in another state."}, "notes": ["The moments are spins alone, and a site's is that within a sphere whose radius is about 0.4 of its atom's shortest bond.", "A label such as F1 counts that element's sites, in the structure's order."], "caution": "Some of these results are doubtful; see the notes after them.", "structure": {"cell": {"a": 4.305, "c": 22.132}, "sites": [["Cs", "4e", 0, 0, 0.1814], ["Ba", "2a", 0, 0, 0], ["Cu", "4e", 0, 0, 0.4089], ["F", "2b", 0, 0, 0.5], ["F", "4e", 0, 0, 0.3193], ["F", "8g", 0, 0.5, 0.0797]], "relaxed_in": "r²SCAN", "starting_structure": "a calculated one from the Alexandria database"}, "values": {"magnetic_order": "antiferromagnetic", "kind_of_order_is_decided_in_this_method": false, "net_moment_μB_per_formula_unit": 0.0, "site_moments_μB": {"Cu": [0.4, -0.4], "F1": [0.06, -0.06]}, "list_of_orders": [{"order": "parallel spins", "energy_meV_per_magnetic_atom": 0}, {"order": "spins opposed in none of the Cu–Cu pairs at 4.06 Å, none at 4.29 Å and all at 7.68 Å", "energy_meV_per_magnetic_atom": 0.0}, {"order": "the ground state's order (spins opposed in none of the Cu–Cu pairs at 4.06 Å, half at 4.29 Å and half at 7.68 Å)", "energy_meV_per_magnetic_atom": 0.7}, {"order": "spins opposed in none of the Cu–Cu pairs at 4.06 Å, all at 4.29 Å and half at 7.68 Å", "energy_meV_per_magnetic_atom": 1.3}, {"order": "spins opposed in all of the Cu–Cu pairs at 4.06 Å, all at 4.29 Å and half at 7.68 Å", "energy_meV_per_magnetic_atom": 60}]}, "ground_state": {"method": "r²SCAN", "program": "dft", "energy_above_hull_meV_per_atom": 57}, "notes_on_the_results": {"notes": ["By their coarse meshes of k-points, the list's energies can be several meV off.", "The magnetic order is undecided, since the lowest states are too close to rank with confidence. One of them has a net moment of 1.0 μB per formula unit, and the values are for another. Spins are parallel out to 4.03 Å, and opposed in half of the Cu–Cu pairs at 4.31 Å and in half at 5.90 Å. The pairs that F bridges at over 140° are Cu–F–Cu at 4.03 Å (180°), all parallel; and Cu–F–Cu at 4.31 Å (167°), half opposed.", "This is the lowest state found from ten collinear starts. The list's distances and energies, per Cu, are from rougher runs with fewer k-points, on the structure relaxed from parallel spins. With the two compared states relaxed and with the full k-points, this state lies 0.9 meV per Cu below parallel spins. The gap depends on the order: in r²SCAN and on the same k-points, another state, with a net moment of 1.0 μB per formula unit, has no gap. The list leaves out further states, from +20 up.", "In its magnetic order, a distortion strains the crystal by up to 0.6%, which is averaged out in the structure that is given.", "Without a U, the gap in r²SCAN of a compound with moments on an open d shell can be several times too narrow."]}}